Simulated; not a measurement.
{"formula": "Ba2CuO3", "space_group": "Immm", "property": "a calculation that gave no result", "of": {"calculation": "a search for hops corrected by DFT", "settings": {"ion": "Ba", "by": "interstitial", "directions": 3}}, "method": {"name": "a search for hops corrected by DFT, for the crystal as relaxed in r²SCAN", "program": "UPET 0.3.1, and the DFT code"}, "notes": ["The remaining notes are on the crystal's structure and ground state.", "r²SCAN can choose the wrong magnetic order, or give one to a crystal that really has none."], "caution": "The crystal's structure or ground state is in some doubt; see the notes after the results.", "structure": {"cell": {"a": 3.802, "b": 4.105, "c": 13.091}, "sites": [["Ba", "4i", 0, 0, 0.3544], ["Cu", "2a", 0, 0, 0], ["O", "2d", 0.5, 0, 0.5], ["O", "4i", 0, 0, 0.1469]], "relaxed_in": "r²SCAN", "starting_structure": "a calculated one from the Materials Project"}, "ground_state": {"method": "r²SCAN", "program": "dft", "energy_above_hull_meV_per_atom": 0, "magnetic_order": "antiferromagnetic"}, "notes_on_the_results": {"notes": ["No barrier is given for interstitial Ba in all three directions, since one candidate hop's saddle wasn't reached or wasn't sought, and the learned potential's rough energy halfway along it leaves open that this hop gives a lower path. The search ran in the learned potential PET-OMat, in a supercell of 96 atoms that repeats every 11.2 Å, with the crystal's lattice held. The interstitial is made by adding Ba²⁺, against a uniform background charge. As the potential relaxes it in this supercell, without DFT, the interstitial can rest in several forms. The lowest turned up only along one of the paths, and is at (0.33, 0.50, 0.50), with 4 O at 2.39 to 2.47 Å and 2 Cu at 3.08 to 3.38 Å (1 atom of Cu has moved 2.9 Å). Form A, which is 0.91 eV higher, is at (0.16, 0.50, 0.50), with 4 O at 2.53 to 2.56 Å and 2 Cu at 2.58 to 2.73 Å (1 atom of Cu has moved 1.3 Å). Form B, which is 2.12 eV higher, is at (0.50, 0.00, 0.24), with 4 O at 2.41 to 2.50 Å and 4 Ba at 2.98 to 3.01 Å. Energies are counted from the interstitial's lowest form, and the potential's values, in the same supercell, are in brackets. Those, and the lengths of the hops, come from structures that the potential relaxed and DFT didn't. The interstitial's hops calculated in r²SCAN are one from form A to form B, in which 2 atoms move together, by 2.86 and 2.40 Å, with its saddle at 2.23 eV (2.48); one from form A to form B, in which 2 atoms move together, by 2.87 and 2.41 Å, at 2.68 eV (3.05). The potential's own energies, on structures that it relaxed and DFT didn't, give 3.05 eV in this supercell. Taken as they stand, DFT's give a path in all three directions at 2.68 eV. That figure fails a check, so it may be far off, and doesn't count as a value. The potential's own figures are also in doubt, since the top of a hop that may decide the barrier changes from 3.05 to 2.11 eV between supercells of 96 and 288 atoms. So large a fall of the potential's barrier probably isn't an effect of the cell's size. In 16 of 18 such falls that we tested, the saddle had slid off as it was relaxed again in the larger cell. In the supercell the potential has 1.60 eV for the saddle that limits its own easiest path, and on the same structures, with no atom moved, a second potential, MACE-MPA-0, has 1.66 eV.", "The remaining notes are on the crystal's structure and ground state.", "Without a U, the gap in r²SCAN of a compound with moments on an open d shell can be several times too narrow."]}, "run_times": {"this_calculation": ["The learned potential PET-OMat, relaxations and nudged elastic bands for an interstitial's hops (97 atoms, at least 16 paths, minima and saddles relaxed again with 289 atoms): 2.0 h on 16 vCPUs (AMD EPYC).", "The learned potential PET-OMat, finite-difference Hessian to precondition DFT's steps, 3 runs (97 atoms): 86 s to 1.7 min each on 4 vCPUs (AMD EPYC), summing to 4.6 min.", "r²SCAN single point, 11 runs (97 atoms, 1 k-point, spin-polarised, charged cell): 38 to 77 s each on 16 vCPUs (AMD EPYC), summing to 9.2 min.", "Together these used 35 vCPU-hours."]}}